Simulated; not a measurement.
{"film": "Mo5Si3", "face": "Mo₅Si₃(110)", "precursor": "MoI4", "co_reactants": ["SiH2I2"], "about": "A calculated cycle of thermal atomic layer deposition (ALD), in growth on one face of the film itself, so it says nothing of nucleation on another material. Its values are calculated, and use a measurement only where they say so. The precursor and the process may never have been tried, and volatility wasn't calculated. * marks an adsorbed species, (g) a gas and (s) a solid. Formulas show which atoms are joined, and no multiple bonds.", "caveat": "In rev-vdW-DF2's tests of this slab with Cl, CO and an adatom, a finer k-mesh than the energies' moved an energy of adsorption by up to 0.01 eV (0.7%), a wider cell (where the site was the same) by 0.010 eV (0.5%), and more held layers by 0.11 eV (5.8%), where the percentages are of those energies' mean size.", "series": ["Thermal ALD on Mo₅Si₃(110) with SiH2I2, in which the metal's precursor changes", "Thermal ALD on Mo₅Si₃(110) from MoI4, in which the co-reactant changes", "Thermal ALD from MoI4 and SiH2I2, in which the film or its face changes"], "conditions": "MoI4 at 10 Pa for 2 s, then SiH2I2 at 100 Pa for 10 s, each followed by 5 s in vacuum.", "method": {"slab": "The slab was cut from the crystal at rev-vdW-DF2's lattice (a = 9.661, c = 4.905 Å), and is 6.8 Å thick, with its lowest 39% of atoms held and Si outermost. In rev-vdW-DF2 it had the lowest surface energy of 18 endings of 3 low-index faces that aren't polar, each in its smallest cell, at chemical potentials midway between those of the film's equilibria with its two neighbouring solids.", "dft": "Plane-wave PAW DFT in our DFT code. Each adsorbed fragment and each step was calculated alone on a slab about 11 to 14 Å wide. Learned potentials proposed poses and paths, and rev-vdW-DF2 gave the structures and the adsorbates' harmonic vibrations. r²SCAN+rVV10, optB88-vdW and RPBE are single points on those. optB88-vdW is close kin to rev-vdW-DF2, so their agreement shows little. RPBE has no dispersion, and can leave a molecule unbound on those structures, which acts as a false barrier to its landing, so its kinetics means little for bulky precursors.", "network": "The steps were listed by rule: the loss of each ligand, the scissions of small fragments, chosen transfers of H and of ligands, and the ways to volatile products. A step outside that list may be faster. A metal complex or silane that any of our cycles doses is taken only in the pose in which it lands, even where a step makes it on the face. Some have a form that is lower by 0.2 to about 2 eV, so such a step can be far too slow.", "rates": "Harmonic transition-state theory, on the adsorbates' own modes less a saddle's lowest, with those under 50 cm⁻¹ raised to that, and ideal gases with their full entropy. There's no tunnelling, and equivalent paths count once. Diffusion and a molecule's landing in its adsorbed state are assumed to have no barrier. An atom joins or leaves a solid, with no barrier, as a bare adatom. On a flat face a lone one usually lies well above the solid, so the last ligand may leave more easily at a real step or island. A metal atom can also do so with one of the face's O, as at a kink, and in a further run with one halogen. Either can give etching, which may or may not be real. Where DFT's layers of a compound film's own elements, or of Al or Zn, gather into islands, atoms also pass straight between those and the solids, which can speed etching as well as growth, though a step's values are a lone adatom's. Other atoms first have to leave theirs.", "simulation": "Our own mean-field rate equations, with 15 sites a nm² and nothing fitted to measurements, ran from the clean face for up to 100 cycles. Residues can go on building up for thousands, so even a growth that isn't marked as still changing may later fall, or stop. By-products never return, one with a metal, Si or B but no C or H leaves no faster than its vapour pressure in that functional allows (where it isn't also a reactant, and the calculated solids and 100 Pa of O2 can make it up; RPBE's is often many powers of ten above the others', and can give false etching), and the face keeps its structure. In a cycle, residues stay on top and block the face, and a solid that their chemical potentials favour is only noted. The precursor was also run by itself, on the steps that all its cycles on this face share, and once more with its metal's carbides, nitrides, oxides and phosphides free to grow and one atomic layer of the film within reach. Any carbon of its own can also become graphite, with no barrier, in a third such run, and in no other. In those three its own O, and its N except on a nitride, are crowded as its other fragments are. No other solid has a surface of its own, so the model can miss the growth of an oxide that ends a real window. The cycles ended sooner only where they repeated exactly, or were very slow to integrate. Any others are marked as still changing if their deposit varied by over 5% plus 0.005 atoms a nm² in the last 30, unless they swing. A swing's mean can depend on the time steps. The metal and each calculated compound of the film's two elements can grow, with no barrier to nucleation or to mixing, though a bare metal atom reaches a compound only through its pure solid, and one atomic layer of the earlier film can react in each cycle, or in the whole of a reactant's run by itself. Many windows rest on that depth. Si or B that nothing takes up stays adsorbed, so its dose limits itself by assumption. Bare foreign adatoms that are under 1e-20 a site name no solid, unless the face also holds islands of them, or bare carbon chains.", "crowding": "A fragment's binding weakens as in DFT's layers of it, or of one with the same two or more atoms other than H, and steeply beyond the densest, which a small cell can make too sharp for a large ligand. Any other, and NH3, is raised by the layer's spreading pressure times its van der Waals footprint, and if it's volatile by at most its binding. Any attraction in DFT's layers is left out, unless single atoms gather into islands. A gas with a calculated vapour pressure counts as volatile above 1e-4 Pa, a sharp switch that can itself start or stop the growth. Only this cycle's own layers lend their curves, so another cycle on this face may crowd the same fragment differently. A molecule that may lie on top of the layer takes almost no room, so one that evaporates slowly can pile up past a layer. A metal complex's saddle is raised as its reactants are, and any other by the mean of its two sides. There are no hydrogen bonds between unlike species, so NH3 and H2O are hindered too much. In 5678 of our rev-vdW-DF2 calculations of a fragment or a saddle in a layer of another, made after this rule was chosen, the mean rise was 0.52 eV, and 0.80 eV by this rule, whose mean error was 0.50 eV (77% of the rises' mean size). 40% of those layers were of O, CO, Cl or F, and 75% on pure metals. A full layer can jam, since a step's products need their whole size in it, which can give a false lack of growth. Growth can be very sensitive to those sizes: making one residue 7% smaller cut one cycle's a hundredfold, and giving fragments that differ only in H their own sizes, in place of one, moved some onsets by over 200 K, in several functionals alike. The model also assumes that H crowds only H, that bare metal atoms crowd only each other, that a co-reactant's own O, N, halogen, Si, B, Al or Zn species crowd only each other (but for O beside a halide or oxide precursor), and that all the rest crowd each other. In DFT's layers those groups do crowd each other. The assumption stands in for a real layer's defects and for reactions on top of it, so the groups' amounts can add up to more than a real face holds. One further run has a single group."}, "checks_against_measurements": ["This model missed our pass mark against published processes (70% of each outcome right, and temperatures within 50 K, better than guessing their median and 75% in order). So did an earlier version, whose cases guided its changes. It ran at its own doses, on flat faces, and is fitted to no case, but wasn't built blind to any. Growth counted, self-limited or not, at any temperature that the paper tried, unless one foreign solid stayed favoured. The figures are rev-vdW-DF2's. Its new cases are too few for a pass. Of 6 processes that grew the metal, it grew it in 3, but all of those are just old cases with one more dose. In 6 that grew an oxide or a nitride, it grew no metal, but nothing else either. For 7 precursors, its temperatures of decomposition were a mean 219 K from the published ones (42% of the absolute temperature; +162 K with its sign), or 120 K (23%; +40 K) if their carbon can become graphite, against 85 K for guessing their median. Many of the published ones are only upper bounds, and one is disputed. On the old cases, which are no test of the changes, it grew the metal in 19 of the 24 that did (RPBE in 4, and rev-vdW-DF2 in 2 if every adsorbate crowds every other), and wrongly in 3 of the 11 that didn't. It was off by 78 K (16%; +58 K) in 18 lowest reported temperatures of growth, against 47 K for guessing, and by 267 K (50%; +255 K) in 8 of decomposition, or 126 K (24%; +37 K) with graphite, against 86 K. Temperatures outside 50 to 650 °C count as those ends, and without graphite 9 of the 15 precursors didn't decompose below 650 °C. Most of the processes that grew the metal burn the ligands of Ru, Rh or Ir, and none confirms the model's growth from a chloride, or of a silicide or an aluminide.", "The model also missed our pass mark on published processes for Co, Cu, Ni, Pt, W and four nitrides, with no silicide or aluminide among them. They were listed beforehand, but the model was then changed after runs on closely related cycles, and a few weren't calculated. In rev-vdW-DF2 it grew the metal in 13 of 15 that did (7 if every adsorbate crowds every other, and 4 in RPBE), though two of those were only a Cu precursor's own decomposition. The count stayed at 13 until more of nitrogen's steps were added, which made it 14, but that came after these results had been seen, so the gain is no test. It grew the metal in just 2 of 12 more that had been set aside as poorer tests. It grew a conducting nitride in 2 of 10 that did, and only from 450 °C. Of 28 that gave an oxide, another nitride or nothing, it wrongly grew the conductor in 11 (4 with that crowding), and nothing in 14. With O₂ or O₃ as the only co-reactant, all 12 processes of Co, Cu, Ni and W really gave oxides, but it gave the metal in 7. It was off by a mean 122 K (23% of the absolute temperature; +89 K with its sign) in 11 lowest reported temperatures of growth, most of all on the nitrides, against 79 K for guessing their median. In 11 temperatures of decomposition, many only bounds and none on Cu or Ni, it was off by 264 K (51%; +264 K), or 135 K (26%; +84 K) with graphite, against 66 K. Those figures count as 650 °C the 2 that didn't grow below that, and the 7 that didn't decompose (1 with graphite).", "Against the tabulated enthalpies of 26 whole reactions of 12 precursors (halides, carbonyls and RuO₄), for each molecule of precursor, the mean absolute error was 1.57 eV (47% of the mean size) in rev-vdW-DF2, 1.59 (47%) in r²SCAN+rVV10, 1.94 (57%) in optB88-vdW and 1.76 (52%) in RPBE. Every one was too far uphill in every method, so the methods' spread doesn't show this error. VASP repeated three of them in all but RPBE, and was a further 0.05 to 0.36 eV uphill (2% to 13% of the error). In rev-vdW-DF2, 93 differences between them of over 0.3 eV (5.1 on average) were 15% off, and 95% had the right sign. So rev-vdW-DF2 missed our pass mark (0.5 eV and 15%). For 3 that burn two precursors' ligands, the mean absolute error was 5.53 eV (8.9% of the mean size) in rev-vdW-DF2, 4.46 (7.1%) in r²SCAN+rVV10, 5.67 (9.1%) in optB88-vdW and 4.88 (7.8%) in RPBE. So rev-vdW-DF2 missed our pass mark (the same).", "Against 15 barriers of small molecules on Ru, Rh, Ir and NiAl, derived from measurements (three are those of functionals that match molecular beams, one of them RPBE), the mean absolute error was 0.41 eV (46% of the mean size) in rev-vdW-DF2, 0.50 (55%) in r²SCAN+rVV10, 0.35 (39%) in optB88-vdW and 0.16 (18%) in RPBE. On average rev-vdW-DF2 put the 7 from the gas 0.56 eV (77%) too low, the 5 splittings on the surface 0.29 eV (31%) too low and the 3 recombinations 0.28 eV (22%) too high. In rev-vdW-DF2, 29 differences between them of over 0.2 eV (0.87 on average) were 58% off, and 86% had the right sign. So rev-vdW-DF2 missed our pass mark (0.2 eV and 25%, with differences under 50% off and 85% right in sign). RPBE met it. Trends between faces are barely tested. No measured case had a halogen, a precursor or a large ligand, or was on Mo or a silicide.", "Against 9 binding energies of H, O and small molecules on Ru, Rh and Ir, derived from measurements, the mean absolute error was 0.33 eV (29% of the mean size) in rev-vdW-DF2, 0.49 (43%) in r²SCAN+rVV10, 0.33 (29%) in optB88-vdW and 0.29 (25%) in RPBE. In rev-vdW-DF2, all of them were too strong. RPBE's error is mostly that of NH₃ and two alkanes, which it binds too weakly or not at all. In rev-vdW-DF2, 7 differences between them of over 0.2 eV (0.61 on average) were 25% off, and 100% had the right sign. So rev-vdW-DF2 missed our pass mark (0.2 eV and 25%, with differences under 50% off and 85% right in sign). Trends between faces are barely tested. No measured case had a halogen, a precursor or a large ligand, or was on Mo or a compound."], "this_network": {"fragments": 25, "steps": {"with a saddle": 25, "with no saddle on their lowest proposed path": 1, "with an estimated top": 6, "dropped, since a fragment of theirs falls apart by itself": 1}, "layers": 6}, "how_steps_are_given": "Each functional's list is the reaction energy and the barrier (electronic, in eV), and log10 of the rate constant per second at 200, 300 and 400 °C. All are for the bare face, and count from reactants that lie apart, so crowding changes them. A rate is the constant times each reactant's coverage, and a landing's is for one site at its dose's pressure. The bonds and the prefactor are rev-vdW-DF2's, and the prefactor goes with the electronic barrier at 300 °C. The lists of fastest steps rank only scissions, chosen transfers and desorption, and not additions or most other reverse steps, which may be faster.", "cycle": {"simulation": "rev-vdW-DF2's at 400 °C", "outcome": "self-limited growth, off the film's composition", "its last cycle's balance for each Mo atom, to two figures, without traces but with side reactions, which an endless supply of gas can make huge": "MoI4(g) + 7100 SiH2I2(g) → MoSi2(s) + 3.1 SiI4(g) + 0.23 SiHI3(g) + 7100 SiI2(g) + 7100 H2(g) + 0.8 I2(g) + 0.057 I(g)", "doubt": "For its gases to leave at 400 °C, the model's crowding has to weaken their binding: I2's by at least 1.7 eV. On a real face they may stay, or react in another way.", "route": "One closed route along that cycle's net flows, for one unit of MoSi2. Others run beside it, so its net reaction needn't be the balance.", "net": {"reaction": "MoI4(g) + 6 SiH2I2(g) → MoSi2(s) + 4 SiI4(g) + 6 H2(g)", "electronic energy, and free energy at 200, 300 and 400 °C with each gas at 1 bar, in eV": {"rev-vdW-DF2": [-3.52, -4.39, -4.54, -4.7], "r²SCAN+rVV10": [-3.09, -3.96, -4.11, -4.27], "optB88-vdW": [-2.86, -3.74, -3.88, -4.04], "RPBE": [-2.2, -3.07, -3.22, -3.38]}, "agreement": "The functionals agree on the sign at 300 °C, where they differ by up to 1.32 eV, or 34% of its mean size.", "by_other_methods": {"about": "Enthalpy at 298 K, partly from measurement. The gases and the solid's free atoms are in each method, in Gaussians, with rev-vdW-DF2's vibrations. The atoms condense by their elements' measured enthalpies of sublimation (CRC Handbook, 2000), and a compound forms from its elements in rev-vdW-DF2. It has no spin–orbit coupling, whose lowering of a heavy atom would put deposition further downhill. No rate or simulation uses it. Against the tabulated enthalpies of 12 reductions of gaseous halides and oxides by H₂, the mean absolute error was 0.46 eV (20% of the mean size) in ωB97M-V, 0.55 (23%) in ωB97M(2) and 0.35 (15%) in CCSD(T). So ωB97M-V missed our pass mark (0.5 eV and 15%). On the 26 reactions by which the slabs' methods were checked, the mean absolute error was 0.72 eV (21% of the mean size) in ωB97M-V, 0.85 (25%) in ωB97M(2) and 0.32 (9.4%) in CCSD(T). On the 3 that burn ligands, the mean absolute error was 1.68 eV (2.7% of the mean size) in ωB97M-V, 1.68 (2.7%) in ωB97M(2) and 0.32 (2.1%) in CCSD(T) (on the 1 that gave a value). No scored case had Rh or Ir.", "enthalpy_at_25_°C_eV": {"CCSD(T)": -4.39, "ωB97M-V": -4.38, "ωB97M(2)": -3.95}}}, "doses": [{"dose": "MoI4", "sum": "MoI4(g) + 3 Si* → MoSi2(s) + SiI4(g)", "steps": [{"step": "MoI4(g) → MoI4*", "rev-vdW-DF2": [-3.69, 0.0, 3.5, 3.5, 3.4], "r²SCAN+rVV10": [-3.5, 0.0, 3.5, 3.5, 3.4], "optB88-vdW": [-3.6, 0.0, 3.5, 3.5, 3.4], "RPBE": [-1.73, 0.0, 3.5, 3.5, 3.4]}, {"step": "MoI4* → MoI3* + I*, with no saddle by assumption", "note": "Many starts of MoI4* fell apart as they relaxed on the learned potential PET-MAD, so the simulation lets it split and rejoin with no saddle, beside any path that has one. DFT didn't test that.", "reaction_energy_eV": {"rev-vdW-DF2": -2.36, "r²SCAN+rVV10": -2.5, "optB88-vdW": -2.23, "RPBE": -2.15}}, {"step": "MoI3* → MoI2* + I*", "rev-vdW-DF2": [-0.49, 0.33, 8.7, 9.3, 9.7], "r²SCAN+rVV10": [-0.56, 0.3, 9.0, 9.6, 10.0], "optB88-vdW": [-0.47, 0.35, 8.4, 9.1, 9.6], "RPBE": [-0.35, 0.38, 8.1, 8.8, 9.3], "bonds_at_the_saddle": "Mo–I 4.11 Å", "log10_prefactor": 12.2}, {"step": "MoI2* → MoI* + I*", "rev-vdW-DF2": [0.6, 1.5, -3.3, -0.5, 1.5], "r²SCAN+rVV10": [0.64, 1.58, -4.1, -1.2, 0.9], "optB88-vdW": [0.56, 1.46, -2.9, -0.2, 1.8], "RPBE": [0.49, 1.24, -0.5, 1.8, 3.4], "bonds_at_the_saddle": "Mo–I 4.02 Å", "log10_prefactor": 12.7}, {"step": "MoI* → Mo* + I*", "rev-vdW-DF2": [0.61, 1.25, -0.4, 1.9, 3.5], "r²SCAN+rVV10": [0.68, 1.43, -2.3, 0.3, 2.2], "optB88-vdW": [0.58, 1.16, 0.5, 2.6, 4.1], "RPBE": [0.54, 1.29, -0.9, 1.5, 3.2], "bonds_at_the_saddle": "Mo–I 3.61 Å", "log10_prefactor": 12.8}, {"step": "Si* + I* → SiI*", "rev-vdW-DF2": [0.4, 0.86, 3.4, 5.0, 6.2], "r²SCAN+rVV10": [0.39, 1.0, 1.9, 3.8, 5.1], "optB88-vdW": [0.33, 0.75, 4.6, 6.0, 7.0], "RPBE": [0.23, 0.89, 3.1, 4.8, 5.9], "bonds_at_the_saddle": "Si–I 4.07 Å", "log10_prefactor": 12.6}, {"step": "SiI* + I* → SiI2*", "rev-vdW-DF2": [0.65, 0.95, 2.5, 4.3, 5.5], "r²SCAN+rVV10": [0.7, 1.04, 1.6, 3.5, 4.9], "optB88-vdW": [0.6, 0.92, 2.8, 4.5, 5.7], "RPBE": [0.59, 0.9, 3.0, 4.7, 5.9], "bonds_at_the_saddle": "Si–I 2.77 Å", "log10_prefactor": 12.6}, {"step": "SiI2* + I* → SiI3*", "rev-vdW-DF2": [0.9, 0.94, 2.9, 4.6, 5.9], "r²SCAN+rVV10": [1.15, 1.23, -0.2, 2.1, 3.7], "optB88-vdW": [0.99, 1.05, 1.7, 3.7, 5.0], "RPBE": [1.3, 1.36, -1.6, 0.9, 2.7], "bonds_at_the_saddle": "Si–I 2.98 Å", "log10_prefactor": 12.9}, {"step": "SiI3* + I* → SiI4*, with no saddle by assumption", "note": "Many starts of SiI4* fell apart as they relaxed on the learned potential PET-MAD, so the simulation lets it split and rejoin with no saddle, beside any path that has one. DFT didn't test that.", "reaction_energy_eV": {"rev-vdW-DF2": 0.57, "r²SCAN+rVV10": 0.5, "optB88-vdW": 0.55, "RPBE": 0.38}}, {"step": "SiI4* → SiI4(g)", "rev-vdW-DF2": [2.72, 2.72, -10.9, -6.0, -2.6], "r²SCAN+rVV10": [2.64, 2.64, -10.1, -5.3, -2.1], "optB88-vdW": [2.67, 2.67, -10.4, -5.6, -2.3], "RPBE": [0.74, 0.74, 10.2, 11.4, 12.2], "log10_prefactor": 17.9}, {"step": "Mo* → Mo(s)", "reaction_energy_eV": {"rev-vdW-DF2": -1.62, "r²SCAN+rVV10": -1.6, "optB88-vdW": -1.6, "RPBE": -1.41}}, {"step": "1/2 Mo(s) + Si* → 1/2 MoSi2(s)", "times": "2", "reaction_energy_eV": {"rev-vdW-DF2": -0.9, "r²SCAN+rVV10": -0.98, "optB88-vdW": -0.83, "RPBE": -0.88}}]}, {"dose": "SiH2I2", "sum": "6 SiH2I2(g) → 3 SiI4(g) + 6 H2(g) + 3 Si*", "steps": [{"step": "SiH2I2(g) → SiH2I2*", "times": "6", "rev-vdW-DF2": [-2.07, 0.0, 4.7, 4.6, 4.6], "r²SCAN+rVV10": [-2.1, 0.0, 4.7, 4.6, 4.6], "optB88-vdW": [-1.99, 0.0, 4.7, 4.6, 4.6], "RPBE": [-0.53, 0.0, 4.7, 4.3, 3.8]}, {"step": "SiH2I2* → SiHI2* + H*, with no saddle by assumption", "times": "6", "note": "Many starts of SiH2I2* fell apart as they relaxed on the learned potential PET-MAD, so the simulation lets it split and rejoin with no saddle, beside any path that has one. DFT didn't test that.", "reaction_energy_eV": {"rev-vdW-DF2": -0.4, "r²SCAN+rVV10": -0.47, "optB88-vdW": -0.44, "RPBE": -0.8}}, {"step": "SiHI2* → SiI2* + H*", "times": "3", "rev-vdW-DF2": [-0.18, 0.65, 6.6, 7.8, 8.6], "r²SCAN+rVV10": [-0.18, 0.69, 6.2, 7.5, 8.4], "optB88-vdW": [-0.18, 0.65, 6.7, 7.9, 8.7], "RPBE": [-0.16, 0.68, 6.3, 7.6, 8.4], "bonds_at_the_saddle": "Si–H 2.77 Å", "log10_prefactor": 13.6}, {"step": "SiHI2* → SiHI* + I*", "times": "3", "rev-vdW-DF2": [-0.58, 0.44, 7.9, 8.7, 9.3], "r²SCAN+rVV10": [-0.57, 0.49, 7.4, 8.3, 8.9], "optB88-vdW": [-0.58, 0.47, 7.5, 8.4, 9.0], "RPBE": [-0.46, 0.48, 7.5, 8.4, 9.0], "bonds_at_the_saddle": "Si–I 2.80 Å", "log10_prefactor": 12.6}, {"step": "SiHI* → SiH* + I*", "times": "3", "rev-vdW-DF2": [-0.65, 0.26, 9.6, 10.1, 10.4], "r²SCAN+rVV10": [-0.71, 0.29, 9.3, 9.8, 10.2], "optB88-vdW": [-0.6, 0.29, 9.3, 9.9, 10.2], "RPBE": [-0.47, 0.37, 8.5, 9.1, 9.6], "bonds_at_the_saddle": "Si–I 2.76 Å", "log10_prefactor": 12.4}, {"step": "SiI2* + I* → SiI3*", "times": "3", "values": "as above"}, {"step": "SiI3* + I* → SiI4*, with no saddle by assumption", "times": "3", "values": "as above"}, {"step": "SiI4* → SiI4(g)", "times": "3", "values": "as above"}, {"step": "SiH* → Si* + H*", "times": "3", "rev-vdW-DF2": [0.0, 0.35, 9.8, 10.4, 10.8], "r²SCAN+rVV10": [0.0, 0.4, 9.2, 9.9, 10.4], "optB88-vdW": [0.08, 0.36, 9.7, 10.3, 10.7], "RPBE": [-0.04, 0.26, 10.7, 11.2, 11.5], "bonds_at_the_saddle": "Si–H 2.01 Å", "log10_prefactor": 13.5}, {"step": "2 H* → H2*", "times": "6", "note": "Its top is the highest of several saddles.", "rev-vdW-DF2": [1.01, 1.18, 2.1, 4.3, 6.0], "r²SCAN+rVV10": [1.17, 1.29, 0.9, 3.4, 5.2], "optB88-vdW": [0.96, 1.14, 2.5, 4.7, 6.3], "RPBE": [0.86, 1.11, 2.8, 5.0, 6.5], "bonds_at_the_saddle": "H–H 0.76 Å", "log10_prefactor": 14.8}, {"step": "H2* → H2(g)", "times": "6", "rev-vdW-DF2": [0.06, 0.06, 11.4, 11.4, 11.3], "r²SCAN+rVV10": [0.05, 0.05, 11.5, 11.4, 11.4], "optB88-vdW": [0.07, 0.07, 11.3, 11.2, 11.2], "RPBE": [-0.01, 0.0, 12.2, 12.0, 11.8], "log10_prefactor": 11.9}]}]}, "competing_reactions": {"fastest_steps_of_each_reactant_and_ligand": {"MoI4*": [{"step": "MoI4* → MoI3* + I*, with no saddle by assumption", "values": "as above"}, {"step": "MoI4* → MoI3* + I*", "note": "Its top isn't a converged saddle, but is held where a learned potential's was.", "rev-vdW-DF2": [-2.36, 0.34, 8.6, 9.3, 9.7], "r²SCAN+rVV10": [-2.5, 0.21, 10.0, 10.4, 10.7], "optB88-vdW": [-2.23, 0.42, 7.8, 8.5, 9.1], "RPBE": [-2.15, 0.61, 5.8, 6.9, 7.7], "log10_prefactor": 12.3}, {"step": "MoI4* + Si* → MoI3* + SiI*", "rev-vdW-DF2": [-1.96, 7.6, 8.5, 9.2], "r²SCAN+rVV10": [-2.11, 0.64, 6.2, 7.4, 8.2], "optB88-vdW": [-1.9, 0.44, 8.4, 9.2, 9.7], "RPBE": [-1.92, 0.52, 7.4, 8.4, 9.1], "bonds_at_the_saddle": "Mo–I 3.89 Å, I–Si 2.73 Å", "log10_prefactor": 13.0}, {"step": "MoI4* → MoI4(g)", "rev-vdW-DF2": [3.69, 3.69, -19.8, -13.1, -8.5], "r²SCAN+rVV10": [3.5, 3.5, -17.7, -11.4, -7.0], "optB88-vdW": [3.6, 3.6, -18.7, -12.3, -7.7], "RPBE": [1.73, 1.73, 1.1, 4.1, 6.2], "log10_prefactor": 19.4}], "SiH2I2*": [{"step": "SiH2I2* → SiHI2* + H*, with no saddle by assumption", "values": "as above"}, {"step": "SiH2I2* → SiH2I* + I*", "rev-vdW-DF2": [-0.87, 0.44, 8.2, 9.1, 9.6], "r²SCAN+rVV10": [-0.95, 0.45, 8.2, 9.0, 9.6], "optB88-vdW": [-0.92, 0.46, 8.0, 8.9, 9.5], "RPBE": [-1.18, 0.43, 8.4, 9.2, 9.7], "bonds_at_the_saddle": "Si–I 3.46 Å", "log10_prefactor": 13.0}, {"step": "SiH2I2* → SiHI2* + H*", "note": "In DFT further bonds parted beyond its top.", "rev-vdW-DF2": [-0.4, 0.85, 5.2, 6.6, 7.6], "r²SCAN+rVV10": [-0.47, 0.97, 3.9, 5.6, 6.7], "optB88-vdW": [-0.44, 0.89, 4.7, 6.2, 7.3], "RPBE": [-0.8, 0.88, 4.9, 6.3, 7.4], "bonds_at_the_saddle": "Si–H 1.99 Å", "log10_prefactor": 14.1}, {"step": "SiH2I2* → SiH2I2(g)", "rev-vdW-DF2": [2.07, 2.07, -3.8, -0.1, 2.4], "r²SCAN+rVV10": [2.1, 2.1, -4.2, -0.4, 2.2], "optB88-vdW": [1.99, 1.99, -2.9, 0.6, 3.0], "RPBE": [0.53, 0.53, 12.6, 13.1, 13.1], "log10_prefactor": 18.1}]}, "the_precursor_alone": {"about": "One dose and purge of the precursor on the clean face at 400 °C, in rev-vdW-DF2's simulation.", "gases_given_off_less_taken_up_per_nm2": {"MoI4(g)": -2.7, "I2(g)": 1.6, "I(g)": 0.066, "MoI3(g)": 0.053}, "left_on_each_nm2": {"MoI3*": 2.2, "MoI2*": 0.45}, "doubt": "For its gases to leave at 400 °C, the model's crowding has to weaken their binding: I2's by at least 1.7 eV. On a real face they may stay, or react in another way.", "one_of_its_routes": "MoI4(g) → MoI3* + 1/2 I2(g)", "steps": [{"step": "MoI4(g) → MoI4*", "values": "as above"}, {"step": "MoI4* → MoI3* + I*, with no saddle by assumption", "values": "as above"}, {"step": "2 I* → I2(g)", "times": "1/2", "note": "No minimum was found for I2*, whose pieces stand for it.", "rev-vdW-DF2": [3.96, 3.96, -25.6, -18.4, -13.4], "r²SCAN+rVV10": [4.2, 4.2, -28.1, -20.5, -15.1], "optB88-vdW": [3.96, 3.96, -25.6, -18.4, -13.4], "RPBE": [2.94, 2.94, -14.7, -9.4, -5.7], "log10_prefactor": 16.4}]}, "by_thermodynamics": {"about": "Each reactant's most favourable overall reaction by itself or with the film, whatever its rate, among the calculated solids and this network's gases, by rev-vdW-DF2's free energy at 300 °C.", "MoI4": {"reaction": "1/11 Mo5Si3(s) + MoI4(g) → 16/11 MoI2(s) + 3/11 SiI4(g)", "electronic energy, and free energy at 200, 300 and 400 °C with each gas at 1 bar, in eV": {"rev-vdW-DF2": [-2.13, -1.23, -1.05, -0.87], "r²SCAN+rVV10": [-1.99, -1.08, -0.91, -0.73], "optB88-vdW": [-2.21, -1.3, -1.12, -0.95], "RPBE": [-0.81, 0.1, 0.27, 0.45]}, "agreement": "The functionals disagree on the sign at 300 °C, where they differ by up to 1.39 eV, or 166% of its mean size."}, "SiH2I2": {"reaction": "1/14 Mo5Si3(s) + SiH2I2(g) → 5/14 MoSi2(s) + 1/2 SiI4(g) + H2(g)", "electronic energy, and free energy at 200, 300 and 400 °C with each gas at 1 bar, in eV": {"rev-vdW-DF2": [-0.38, -0.55, -0.57, -0.6], "r²SCAN+rVV10": [-0.36, -0.52, -0.55, -0.58], "optB88-vdW": [-0.28, -0.44, -0.47, -0.5], "RPBE": [-0.21, -0.38, -0.4, -0.43]}, "agreement": "The functionals agree on the sign at 300 °C, where they differ by up to 0.17 eV, or 34% of its mean size."}}, "decomposition_in_the_gas": {"method": "Single points in Gaussian bases in our DFT code, on PBE0-D3(BJ) structures, for the single steps that a search with the learned potential OrbMol-v2 found likeliest. Saddles have transition-state theory's rates, and bonds that break without one a ceiling, from rejoining at every collision. The rates are for 10 Pa of the vapour in 100 Pa of N2, and are forward ones alone, so less is lost where the products rejoin. Surfaces, chains and routes of several steps aren't counted, and can be far faster. Against 5 measured rates of silanes' and aluminium alkyls' eliminations at high pressure, the rates were off by a mean factor of 18.1 in ωB97M-V, 19.8 in PBE0-D3(BJ) and 86.0 in r²SCAN-D4. As free-energy barriers, in ωB97M-V, 8 differences between them of over 0.2 eV (0.68 on average) were 29% off, and 100% had the right sign. So ωB97M-V missed our pass mark (tenfold, with differences under 50% off and 85% right in sign). No transition metal's rate was checked, nor the slowing at low pressure. These rates aren't in the simulation.", "MoI4": {"fastest_at_400_°C": "MoI4 → MoI3 + I", "doubts": ["Some of these results are doubtful; see the notes after them."], "log10 of a ceiling on the calculated channels' forward rate per second at 200, 300 and 400 °C": {"ωB97M-V": [-5.8, -2.7, -0.6], "PBE0-D3(BJ)": [-8.7, -5.0, -2.5], "r²SCAN-D4": [-10.2, -6.2, -3.5], "ωB97M(2)": [-9.8, -5.8, -3.2], "CCSD(T)": [-8.4, -4.8, -2.3]}, "notes_on_the_results": {"doubts": ["ωB97M-V's energy of MoI4 → MoI3 + I is 27 kJ/mol below CCSD(T)'s 251 (both electronic), so the main value is unsure."]}}, "SiH2I2": {"fastest_at_400_°C": "SiH2I2 → SiHI + HI", "log10 of the calculated channels' forward rate per second at 200, 300 and 400 °C": {"ωB97M-V": [-13.2, -8.7, -5.7], "PBE0-D3(BJ)": [-14.2, -9.5, -6.2], "r²SCAN-D4": [-14.1, -9.3, -6.1], "ωB97M(2)": [-13.8, -9.3, -6.1], "CCSD(T)": [-13.5, -9.0, -5.8]}}}}, "simulated_growth": {"about": "Simulated every 25 °C. Growth is the metal's atoms a nm² in the last cycle, and counts from 0.15. It's unlimited, as in chemical vapour deposition, if it's over 30 or if a dose of the precursor by itself still deposits over a quarter as much after 200 to 1,900 s of it, on the shared steps, which lack any traps or routes that this cycle's add. That deposit may then still be changing, by tenfold or more. What one reactant deposits otherwise is named at about that share, and etching is a net loss of the metal. Such rates assume an endless supply of gas. Self-limited growth needn't be saturated, since the cycle may clear the residues that stop a reactant by itself. A window is where growth is self-limited, the metal's share of the deposit is within 9 at.% of the film's, the precursor doesn't go on depositing with its residues, and no foreign solid is named. One is named only if it's favoured at the end of every dose (in unlimited growth, of the precursor's), among the elements and the incomplete set of compounds, nearly all binary, that were calculated. The face also has to hold over one atom a nm² of each of its foreign elements, even if only in whole ligands, so a solid may be favoured within a window too. Of several, the one that gains most for each of its atoms is named, though another may be more stable. All four functionals put every checked deposition from a halide, a carbonyl or RuO4 too far uphill, by about half of its enthalpy's mean size, so a lack of growth, or etching, may be false even where they agree.", "doubt": "Any metal from the precursor by itself grows at this compound face's rates, though it would soon cover the face, so such growth may be false. MoI3 leaves as fast as its vapour pressure in the model allows at 400 to 500 °C in rev-vdW-DF2; 425 to 550 °C in r²SCAN+rVV10; 425 to 525 °C in optB88-vdW. That rate is an upper bound, and the pressure can be several powers of ten off, so any etching, onset or end of growth there is unsure. In rev-vdW-DF2 MoI4's dose is over 10,000 times its vapour pressure at 50 to 75 °C, so it would probably just condense there. The model doesn't let it, so any growth there may be false.", "rev-vdW-DF2": {"outcomes": {"50 to 350 °C": "no growth of Mo5Si3", "375 to 425 °C": "self-limited growth, off the film's composition", "450 to 650 °C": "unlimited growth, off the film's composition"}, "°C": [100, 150, 200, 250, 300, 350, 400], "Mo in a cycle": [0, 0, 0, 0, 0, 0.058, 1.5], "Si in a cycle": [0, 0, 0, 0, 0, 0.12, 2.9], "Mo from the precursor alone": [0, 0, 0, 0, 0, 0.011, 0.13], "at_350_°C_where_the_cycles_give_no_growth": {"left_on_each_nm2": {"Si*": 14, "MoI3*": 1.4, "MoI2*": 1.2, "I*": 0.14}, "most_limiting_step": "MoI* → Mo* + I*, in the dose and purge of MoI4. Its barrier on the bare face is 1.25 eV. Made ten times faster both ways, it raises the growth a few cycles later from 0.058 to 0.52, the most of 22 tried that pile up no residue. Over the last 20 of 200 more cycles the mean growth is 0.52 with that haste, and 0.058 without. It makes a bare adatom, which real growth may not need."}}, "r²SCAN+rVV10": {"outcomes": {"50 °C": "no growth of Mo5Si3, with solid MoI2 favoured", "75 to 425 °C": "no growth of Mo5Si3", "450 to 525 °C": "self-limited growth, off the film's composition", "550 to 650 °C": "unlimited growth, off the film's composition"}, "°C": [100, 150, 200, 250, 300, 350, 400], "Mo in a cycle": [0, 0, 0, 0, 0, 0, 0.0059], "Si in a cycle": [0, 0, 0, 0, 0, 0, 0.012], "Mo from the precursor alone": [0, 0, 0, 0, 0, 0, 0], "at_400_°C_where_the_cycles_give_no_growth": {"left_on_each_nm2": {"Si*": 15, "MoI3*": 1.4, "MoI2*": 1.3}, "most_limiting_step": "MoI* → Mo* + I*, in the dose and purge of MoI4. Its barrier on the bare face is 1.43 eV. Made ten times faster both ways, it raises the growth a few cycles later from 0.006 to 0.03, the most of 18 tried that pile up no residue. Over the last 20 of 200 more cycles the mean growth is 0.055 with that haste, and 0.0063 without. It makes a bare adatom, which real growth may not need."}}, "optB88-vdW": {"outcomes": {"50 to 300 °C": "no growth of Mo5Si3", "325 to 425 °C": "self-limited growth, off the film's composition", "450 to 475 °C": "unlimited growth, off the film's composition", "500 to 525 °C": "unlimited growth, off the film's composition; a dose converts or removes nearly all of the main solid within reach, so the amounts may depend on that assumed depth", "550 to 650 °C": "unlimited growth, off the film's composition"}, "°C": [100, 150, 200, 250, 300, 350, 400], "Mo in a cycle": [0, 0, 0, 0, 0.04, 0.79, 3.1], "Si in a cycle": [0, 0, 0, 0, 0.08, 1.6, 6.2], "Mo from the precursor alone": [0, 0, 0, 0, 0, 0.016, 0.17], "at_300_°C_where_the_cycles_give_no_growth": {"left_on_each_nm2": {"Si*": 14, "MoI3*": 2.2, "MoI2*": 0.42, "I*": 0.052}, "most_limiting_step": "MoI* → Mo* + I*, in the dose and purge of MoI4. Its barrier on the bare face is 1.16 eV. Made ten times faster both ways, it raises the growth a few cycles later from 0.04 to 0.19, the most of 22 tried that pile up no residue. Over the last 20 of 200 more cycles the mean growth is 0.19 with that haste, and 0.04 without. It makes a bare adatom, which real growth may not need."}}, "RPBE": {"outcomes": {"50 to 300 °C": "no growth of Mo5Si3", "325 to 350 °C": "self-limited growth, off the film's composition", "375 to 650 °C": "unlimited growth, off the film's composition"}, "°C": [100, 150, 200, 250, 300, 350, 400], "Mo in a cycle": [0, 0, 0, 0, 0.032, 0.74, 3.9], "Si in a cycle": [0.011, 0, 0, 0, 0.063, 1.5, 7.8], "Mo from the precursor alone": [0, 0, 0, 0, 0.006, 0.16, 2.3], "at_300_°C_where_the_cycles_give_no_growth": {"left_on_each_nm2": {"Si*": 5.8, "MoI2*": 2.4, "MoI3*": 0.34}, "most_limiting_step": "MoI* → Mo* + I*, in the dose and purge of MoI4. Its barrier on the bare face is 1.29 eV. Made ten times faster both ways, it raises the growth a few cycles later from 0.032 to 0.17, the most of 15 tried that pile up no residue. Over the last 20 of 200 more cycles the mean growth is 0.17 with that haste, and 0.032 without. It makes a bare adatom, which real growth may not need."}}, "rev-vdW-DF2, if every adsorbate crowds every other": {"50 to 375 °C": "no growth of Mo5Si3", "400 to 650 °C": "unlimited growth, off the film's composition"}, "rev-vdW-DF2, if a metal atom can join or leave the film with one halogen, as at a kink": {"50 to 250 °C": "no growth of Mo5Si3", "275 to 350 °C": "self-limited growth, off the film's composition", "375 to 400 °C": "unlimited growth, off the film's composition", "425 to 450 °C": "unlimited growth, off the film's composition; a dose converts or removes nearly all of the main solid within reach, so the amounts may depend on that assumed depth", "475 to 650 °C": "unlimited growth, off the film's composition"}}, "one_simulated_cycle": {"about": "Cycle 3 of rev-vdW-DF2's simulation at 400 °C, on each nm². Only the largest amounts are given.", "doses": [{"dose": "MoI4", "gases_given_off_less_taken_up": {"SiI2(g)": 1.8, "MoI4(g)": -1.6, "SiI4(g)": 0.39, "MoI3(g)": 0.055, "I2(g)": 0.023, "I(g)": 0.0097}, "left_after_its_purge": {"Si*": 8.1, "MoI3*": 1.4, "MoI2*": 1.2}, "change_in_solids": {"MoSi2(s)": 1.4}}, {"dose": "SiH2I2", "gases_given_off_less_taken_up": {"SiH2I2(g)": -10000, "H2(g)": 10000, "SiI2(g)": 10000, "SiI4(g)": 4.1, "I2(g)": 1.1, "SiHI3(g)": 0.34, "I(g)": 0.074}, "left_after_its_purge": {"Si*": 13, "MoI2*": 2.0, "MoI3*": 0.6, "I*": 0.17}, "change_in_solids": {}}]}, "simulated_window_up_to_400_°C": {"rev-vdW-DF2": "none", "r²SCAN+rVV10": "none", "optB88-vdW": "none", "RPBE": "none", "agreement": "No functional has one.", "rev-vdW-DF2, if every adsorbate crowds every other": "none", "rev-vdW-DF2, if a metal atom can join or leave the film with one halogen, as at a kink": "none", "self-limited growth, without the window's other conditions": {"rev-vdW-DF2": "375 to 400 °C", "r²SCAN+rVV10": "none", "optB88-vdW": "325 to 400 °C", "RPBE": "325 to 350 °C"}}}